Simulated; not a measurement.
{"series": "Ions by the loss of OH from SiF(OH)ₙ, in the gas", "what_changes": "the number of OH ligands, n", "about": "These values are gathered from the members' own records, and the series may have further members that aren't given here. A pair of members is compared in the methods that have both. The methods disagree on it if two put it in opposite orders, each by more than any stated margin, and it's otherwise too close to tell if one is within that margin. Signs are counted likewise. A percentage is null where the mean size is within the margin. Agreement between methods doesn't show that they're right.", "quantities": [{"quantity": "the threshold at 0 K of dissociative attachment, with the electron on what is lost, in eV", "methods_and_checks": ["A threshold is the least energy that an electron has to bring for the parts at rest, with no barrier or resonance calculated, and a negative one means that the step gives out energy. Single points in PySCF, in a triple-zeta basis with diffuse functions (quadruple zeta for CCSD(T)), on ωB97X-D3(BJ) structures, with a shared spin–orbit shift and, unless the value is vertical, zero-point energy. A member may never have been made. Each ion has the lowest form that any start reached. Other isomers weren't searched for, and may lie lower. Thresholds of attachment aren't checked against measurements."], "members": [{"member": "e⁻ + SiF(OH) → SiF + OH⁻", "ωB97M-V": 3.85, "PBE0-D3(BJ)": 3.74, "r²SCAN-D4": 3.75, "B2GP-PLYP-D3(BJ)": 3.72, "CCSD(T)": 3.73}, {"member": "e⁻ + SiF(OH)2 → SiF(OH) + OH⁻", "ωB97M-V": 1.48, "PBE0-D3(BJ)": 1.85, "r²SCAN-D4": 1.99, "B2GP-PLYP-D3(BJ)": 1.67, "CCSD(T)": 1.61}, {"member": "e⁻ + SiF(OH)3 → SiF(OH)2 + OH⁻", "ωB97M-V": 4.21, "PBE0-D3(BJ)": 4.06, "r²SCAN-D4": 4.01, "B2GP-PLYP-D3(BJ)": 4.09, "CCSD(T)": 4.16}], "agreement": {"margin": 0.05, "all methods": {"on_each_member's_sign": {"agree": 3, "disagree": 0}, "on_each_pair's_order": {"agree": 3, "disagree": 0}}, "PBE0-D3(BJ) against ωB97M-V": {"on_each_member's_sign": {"agree": 3, "disagree": 0}, "on_each_pair's_order": {"agree": 3, "disagree": 0}, "mean_difference": 0.0367, "mean_absolute_difference_as_percent_of_the_mean_size": 6.6, "mean_absolute_difference_in_changes_between_members_as_percent_of_their_mean_size": 19.0}, "r²SCAN-D4 against ωB97M-V": {"on_each_member's_sign": {"agree": 3, "disagree": 0}, "on_each_pair's_order": {"agree": 3, "disagree": 0}, "mean_difference": 0.07, "mean_absolute_difference_as_percent_of_the_mean_size": 8.5, "mean_absolute_difference_in_changes_between_members_as_percent_of_their_mean_size": 26.0}, "B2GP-PLYP-D3(BJ) against ωB97M-V": {"on_each_member's_sign": {"agree": 3, "disagree": 0}, "on_each_pair's_order": {"agree": 3, "disagree": 0}, "mean_difference": -0.02, "mean_absolute_difference_as_percent_of_the_mean_size": 4.6, "mean_absolute_difference_in_changes_between_members_as_percent_of_their_mean_size": 11.7}, "CCSD(T) against ωB97M-V": {"on_each_member's_sign": {"agree": 3, "disagree": 0}, "on_each_pair's_order": {"agree": 3, "disagree": 0}, "mean_difference": -0.0133, "mean_absolute_difference_as_percent_of_the_mean_size": 3.1, "mean_absolute_difference_in_changes_between_members_as_percent_of_their_mean_size": 9.2}}}, {"quantity": "the threshold at 0 K of dissociative ionisation, in eV", "methods_and_checks": ["A threshold is the least energy that an electron has to bring for the parts at rest, with no barrier or resonance calculated, and a negative one means that the step gives out energy. Single points in PySCF, in a triple-zeta basis with diffuse functions (quadruple zeta for CCSD(T)), on ωB97X-D3(BJ) structures, with a shared spin–orbit shift and, unless the value is vertical, zero-point energy. A member may never have been made. Each ion has the lowest form that any start reached. Other isomers weren't searched for, and may lie lower. The check that follows covers only the members that are marked as within it. On 16 measured thresholds of dissociative ionisation (of halomethanes, three hydrides and three carbonyls), ωB97M-V is off by a mean of 0.25 eV (2.1%), which passes the limit of 3% that was set beforehand, as do its trends."], "members": [{"member": "e⁻ + SiF(OH) → SiF⁺ + OH + 2 e⁻", "ωB97M-V": 12.72, "PBE0-D3(BJ)": 12.84, "r²SCAN-D4": 12.92, "B2GP-PLYP-D3(BJ)": 12.79, "CCSD(T)": 12.87}, {"member": "e⁻ + SiF(OH)2 → SiF(OH)⁺ + OH + 2 e⁻", "ωB97M-V": 13.1, "PBE0-D3(BJ)": 13.17, "r²SCAN-D4": 13.18, "B2GP-PLYP-D3(BJ)": 13.18, "CCSD(T)": 13.29}, {"member": "e⁻ + SiF(OH)3 → SiF(OH)2⁺ + OH + 2 e⁻", "ωB97M-V": 13.23, "PBE0-D3(BJ)": 13.18, "r²SCAN-D4": 13.19, "B2GP-PLYP-D3(BJ)": 13.24, "CCSD(T)": 13.36}], "agreement": {"margin": 0.05, "all methods": {"on_each_member's_sign": {"agree": 3, "disagree": 0}, "on_each_pair's_order": {"agree": 2, "disagree": 0, "too_close_to_tell": 1}}, "PBE0-D3(BJ) against ωB97M-V": {"on_each_member's_sign": {"agree": 3, "disagree": 0}, "on_each_pair's_order": {"agree": 2, "disagree": 0, "too_close_to_tell": 1}, "mean_difference": 0.0467, "mean_absolute_difference_as_percent_of_the_mean_size": 0.6, "mean_absolute_difference_in_changes_between_members_as_percent_of_their_mean_size": 33.3}, "r²SCAN-D4 against ωB97M-V": {"on_each_member's_sign": {"agree": 3, "disagree": 0}, "on_each_pair's_order": {"agree": 2, "disagree": 0, "too_close_to_tell": 1}, "mean_difference": 0.08, "mean_absolute_difference_as_percent_of_the_mean_size": 0.8, "mean_absolute_difference_in_changes_between_members_as_percent_of_their_mean_size": 47.1}, "B2GP-PLYP-D3(BJ) against ωB97M-V": {"on_each_member's_sign": {"agree": 3, "disagree": 0}, "on_each_pair's_order": {"agree": 3, "disagree": 0}, "mean_difference": 0.0533, "mean_absolute_difference_as_percent_of_the_mean_size": 0.4, "mean_absolute_difference_in_changes_between_members_as_percent_of_their_mean_size": 13.7}, "CCSD(T) against ωB97M-V": {"on_each_member's_sign": {"agree": 3, "disagree": 0}, "on_each_pair's_order": {"agree": 3, "disagree": 0}, "mean_difference": 0.157, "mean_absolute_difference_as_percent_of_the_mean_size": 1.2, "mean_absolute_difference_in_changes_between_members_as_percent_of_their_mean_size": 11.8}}}, {"quantity": "the threshold at 0 K of dissociative attachment, with the electron on what remains, in eV", "methods_and_checks": ["A threshold is the least energy that an electron has to bring for the parts at rest, with no barrier or resonance calculated, and a negative one means that the step gives out energy. Single points in PySCF, in a triple-zeta basis with diffuse functions (quadruple zeta for CCSD(T)), on ωB97X-D3(BJ) structures, with a shared spin–orbit shift and, unless the value is vertical, zero-point energy. A member may never have been made. Each ion has the lowest form that any start reached. Other isomers weren't searched for, and may lie lower. Thresholds of attachment aren't checked against measurements."], "members": [{"member": "e⁻ + SiF(OH) → SiF⁻ + OH", "ωB97M-V": 4.82, "PBE0-D3(BJ)": 4.37, "r²SCAN-D4": 4.33, "B2GP-PLYP-D3(BJ)": 4.68, "CCSD(T)": 4.68}, {"member": "e⁻ + SiF(OH)2 → SiF(OH)⁻ + OH", "ωB97M-V": 3.34, "PBE0-D3(BJ)": 3.35, "r²SCAN-D4": 3.47, "B2GP-PLYP-D3(BJ)": 3.5, "CCSD(T)": 3.47}, {"member": "e⁻ + SiF(OH)3 → SiF(OH)2⁻ + OH", "ωB97M-V": 4.14, "PBE0-D3(BJ)": 4.12, "r²SCAN-D4": 4.22, "B2GP-PLYP-D3(BJ)": 4.27, "CCSD(T)": 4.29}], "agreement": {"margin": 0.05, "all methods": {"on_each_member's_sign": {"agree": 3, "disagree": 0}, "on_each_pair's_order": {"agree": 3, "disagree": 0}}, "PBE0-D3(BJ) against ωB97M-V": {"on_each_member's_sign": {"agree": 3, "disagree": 0}, "on_each_pair's_order": {"agree": 3, "disagree": 0}, "mean_difference": -0.153, "mean_absolute_difference_as_percent_of_the_mean_size": 3.9, "mean_absolute_difference_in_changes_between_members_as_percent_of_their_mean_size": 31.1}, "r²SCAN-D4 against ωB97M-V": {"on_each_member's_sign": {"agree": 3, "disagree": 0}, "on_each_pair's_order": {"agree": 3, "disagree": 0}, "mean_difference": -0.0933, "mean_absolute_difference_as_percent_of_the_mean_size": 5.7, "mean_absolute_difference_in_changes_between_members_as_percent_of_their_mean_size": 41.9}, "B2GP-PLYP-D3(BJ) against ωB97M-V": {"on_each_member's_sign": {"agree": 3, "disagree": 0}, "on_each_pair's_order": {"agree": 3, "disagree": 0}, "mean_difference": 0.05, "mean_absolute_difference_as_percent_of_the_mean_size": 3.5, "mean_absolute_difference_in_changes_between_members_as_percent_of_their_mean_size": 20.3}, "CCSD(T) against ωB97M-V": {"on_each_member's_sign": {"agree": 3, "disagree": 0}, "on_each_pair's_order": {"agree": 3, "disagree": 0}, "mean_difference": 0.0467, "mean_absolute_difference_as_percent_of_the_mean_size": 3.4, "mean_absolute_difference_in_changes_between_members_as_percent_of_their_mean_size": 19.6}}}]}